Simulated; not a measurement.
{"formula": "ZnGa2S4", "space_group": "I-4", "property": "point defect", "of": {"defect": "Si on Ga's site", "site": ["Ga", "2c", 0, 0.5, 0.25]}, "method": {"name": "HSE06 supercell at one k-point, with the atoms held where r²SCAN left them after a search in PBEsol, and corrected for its size", "program": "VASP 6.6.1, with our DFT code for the band gap and the permittivities, and pydefect 0.10.1 for the correction", "known_error": "Twenty donors' levels were 0.13 eV from measured ones on average, but the eight deeper than 0.1 eV were 0.3 off and the worst 1.2."}, "notes": ["Charges from +1 to −1 were calculated, in a supercell of 56 atoms whose images lie 10.6 Å apart. There, at one mean-value k-point, away from Γ, VASP relaxed nine defect structures with PBEsol, and then, with r²SCAN, the best at each charge that the defect held. A relaxation stops, often at its first step in the second functional, once it is predicted to gain under 4 meV more in the first or 8 meV in the second, and that gain is counted. One that runs out of steps may have up to 50 meV left. The size correction (after Kumagai and Oba) uses a static permittivity of 8.4 to 8.9 by axis. Of two sites it is on the one that is lowest at a charge of +1, by 0.05 eV in PBEsol. Its other charges were started only there, and on another site its levels may differ.", "Only the nearest neighbours are listed, so longer bonds may be left out.", "The remaining notes are on the crystal's structure and ground state.", "The gap in r²SCAN is typically 20 to 30% too narrow, by our tests."], "caution": "Some of these results are doubtful; see the notes after them.", "structure": {"cell": {"a": 5.311, "c": 10.399}, "sites": [["Zn", "2a", 0, 0, 0], ["Ga", "2b", 0, 0, 0.5], ["Ga", "2c", 0, 0.5, 0.25], ["S", "8g", 0.241, 0.2503, 0.6301]], "relaxed_in": "r²SCAN", "starting_structure": "a calculated one from the Materials Project"}, "values": {"host_band_gap_eV": 3.54, "stable_charges": null, "transition_levels": [{"charges": "+1/-1", "above_valence_band_eV": null, "below_conduction_band_eV": null}]}, "ground_state": {"method": "r²SCAN", "program": "our DFT code", "energy_above_hull_meV_per_atom": 0, "magnetic_order": "none"}, "notes_on_the_results": {"notes": ["VASP then ran HSE06 on four of the defect's structures and on the perfect cell, with the atoms held. Those are the states that were stable in r²SCAN or might become so, and the hybrid hasn't tested any other charge. The valence-band top is the perfect cell's highest level, moved by r²SCAN's step from its k-point to the true top, and the gap of 3.5 eV is HSE06's by our DFT code.", "As the Fermi level rises through the gap, the defect's charge seems to go from +1 to −1. (+1/−1) isn't settled: at a charge of 0, the study in r²SCAN, with self-interaction taken out, traps its electron, and the hybrid binds it less than that study does, and by under 0.6 eV if at all, on a structure from that study. Whatever that state's energy, the charges +1 and −1 cross 3.45 eV above the valence-band top and 0.09 eV below the conduction-band bottom, so the donor level is at least that deep. The charge of −1 may not be stable at all, since the state at a charge of 0 may lie lower.", "Counting from the valence-band top, the study from r²SCAN's energies, in the same gap, has (+1/0) at 3.16 eV. That study's energy at a charge of 0 isn't plain r²SCAN's, whose self-interaction tends to spread a carrier. The trapped electron's energy is taken from its orbital, as calculated in the same structure without that carrier. Not all of that study's levels are settled.", "At a charge of +1, it has 4 S at 2.15 Å, where Ga had 4 S at 2.28 Å. At a charge of −1, it has 4 S at 2.38 to 2.51 Å, where Ga had 4 S at 2.28 Å, and lies 0.5 Å off the site.", "With self-interaction taken out, the study in r²SCAN traps an electron 0.38 eV from the conduction-band bottom, at a charge of 0. Methods can differ by half an eV or more on such a carrier, even on one structure.", "These further numbers aren't settled. A state at a charge of 0 isn't counted, since a carrier is bound less than in r²SCAN with its self-interaction taken out. If it is counted, then by HSE06's own states, at +1, 0 and −1, the metastable (+1/0) lies 0.01 eV below the conduction-band bottom.", "No starting structure put a second electron into the first one's distortion, so a state with two may lie lower than any here, which would deepen its level or add one.", "HSE06 often makes so wide a gap too narrow, by a few tenths of an eV or, in the widest, by over 2 eV, so levels may lie further from one edge or both than is given, and one just inside the true gap may be missed."]}, "run_times": {"this_property": ["Our DFT code, r²SCAN single point (7 atoms, 75 k-points): 6 s on 4 vCPUs (AMD EPYC).", "Our DFT code, HSE06 single point with band energies (7 atoms, 75 k-points, bands at 3 k-points): 35 s on 16 vCPUs (AMD EPYC).", "Our DFT code, r²SCAN single point with band energies (7 atoms, 128 k-points, bands at 4 k-points): 7 s on 4 vCPUs (AMD EPYC).", "Our DFT code, r²SCAN DFPT Γ-point phonons, permittivity and Born charges with their ground state (7 atoms, 5×5×5 k-mesh, further k-points of its own for the field's response): 15 s on 16 vCPUs (AMD EPYC).", "pydefect, finite-size charge corrections, 16 runs: 2 to 5 s each on 4 vCPUs, summing to 47 s.", "Its runs, timed or not, include those on the perfect crystal, and the semilocal search for the defect's structures."]}}